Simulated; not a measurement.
{"fragment": "CH3NC(CH3)N", "formula": "C3H6N2", "face": "NiSi(010)", "about": "Part of a network of reactions for the thermal atomic layer deposition of NiSi on itself. The slab was cut from the crystal at rev-vdW-DF2's lattice (a = 5.156, b = 3.364, c = 5.600 Å), and is 6.7 Å thick, with its lowest 40% of atoms held and Ni and Si outermost. In rev-vdW-DF2 its surface energy is 16% above that of the lowest face that was tried, (111), at chemical potentials midway between those of the film's equilibria with its two neighbouring solids. In rev-vdW-DF2's tests of this slab with Cl, CO and an adatom, a finer k-mesh than the energies' moved an energy of adsorption by up to 0.01 eV (0.9%), a wider cell (where the site was the same) by 0.05 eV (3.9%), and more held layers by 0.03 eV (2.3%), where the percentages are of those energies' mean size. Large adsorbates in the wide cell also shift the top atoms sideways, by up to 0.5 Å, which those tests don't cover. ", "method": "Plane-wave PAW DFT. rev-vdW-DF2 made the structures and vibrations, from starts that learned potentials proposed, and r²SCAN+rVV10, optB88-vdW and RPBE are single points on those structures. optB88-vdW is close kin to rev-vdW-DF2, so their agreement shows little, and RPBE has no dispersion, so it binds large fragments too weakly. A star marks what is adsorbed. Each fragment is alone in its cell on a clean face, where a film that grows is crowded and rough. Energies are electronic, with no zero-point energy unless they say so. The slab is Ni40Si40, with its lowest 32 atoms held, in a cell of 1.16 nm² by 25 Å, with a dipole correction. Its k-mesh is 2×2 shifted for structures and 3×3 shifted for energies, which are extrapolated from a Gaussian smearing of 0.2 eV. Each energy had a search for lower electronic states. rev-vdW-DF2's also tested for a magnet, and the other methods have spin only where it found one. Free molecules and solids were relaxed in rev-vdW-DF2 too, in cells and meshes of their own, and each method has one cutoff for them and the slab. Atoms count as bonded within 1.22 times the sum of their covalent radii plus 0.1 Å, and hollows of different stacking aren't told apart. Wavenumbers are with the slab held still, so by the reduced mass the stretch of a bond to one of its atoms is too low, by up to about half where that atom is much the lighter.", "search": "The learned potential PET-MAD relaxed 112 starts, which were made by docking it at random sites. It then tried 96 changes to the lowest. Another learned potential relaxed 144 more starts. DFT relaxed 5 of the proposed structures.", "known_errors": ["Against 9 binding energies of H, O and small molecules on Ru, Rh and Ir, derived from measurements, the mean absolute error was 0.33 eV (29% of the mean size) in rev-vdW-DF2, 0.49 (43%) in r²SCAN+rVV10, 0.33 (29%) in optB88-vdW and 0.29 (25%) in RPBE. In rev-vdW-DF2, all of them were too strong. RPBE's error is mostly that of NH₃ and two alkanes, which it binds too weakly or not at all. In rev-vdW-DF2, 7 differences between them of over 0.2 eV (0.61 on average) were 25% off, and 100% had the right sign. So rev-vdW-DF2 missed our pass mark (0.2 eV and 25%, with differences under 50% off and 85% right in sign). Trends between faces are barely tested. No measured case had a halogen, a precursor or a large ligand, or was on Mo or a compound.", "A random 75 early fragments were searched again, about three times as hard and from another seed. In rev-vdW-DF2 that found a state over 0.1 eV lower (3% of a mean formation energy) in 6 of them, by at most 0.8 eV. The larger ones among them had had about 50 to 65 starts on PET-MAD, where later ones have 112."], "first_starts_that_became_something_else_on_PET-MAD": {"cyclo[C(CH3)N(CH3)N]*": 2}, "formation_energy_eV": {"reaction": "3 CH4(g) + 2 NH3(g) → CH3NC(CH3)N* + 6 H2(g)", "rev-vdW-DF2": 1.93, "r²SCAN+rVV10": 2.22, "optB88-vdW": 1.8, "RPBE": 3.55, "range": "1.75 eV, 74% of their mean size (0.42 eV without RPBE)", "signs": "agree"}, "in_rev-vdW-DF2": {"bonded": "N to 1 Ni; N to 2 Si", "bonds_to_the_slab_Å": {"N5–Ni(s)": [1.96], "N11–Si(s)": [1.83, 1.84]}, "own_bonds_Å": {"C1–N5": 1.46, "N5–C6": 1.31, "C6–C7": 1.5, "C6–N11": 1.38}, "bader_charge_e": -1.4, "bader_charges_e": {"C1": 0.33, "N5": -1.12, "C6": 1.0, "C7": 0.01, "N11": -1.76}, "work_function_eV": {"clean": 5.01, "with_it": 4.16}, "d_band_centre_of_the_bonded_atoms_when_clean_eV": -1.77, "largest_move_of_a_slab_atom_Å": 0.61, "wavenumbers_cm-1": "71 98 115 146 146 225 265 300 349 406 555 617 689 853 989 1007 1076 1092 1120 1294 1350 1381 1412 1423 1434 1448 1526 2908 2939 2980 3000 3035 3040", "poses_and_their_eV_above_it_on_the_structures_mesh": [["N to 1 Ni; N to 2 Si", 0.0], ["N to 1 Si (×2)", 0.04], ["N to 1 Si (×2)", 0.09], ["N to 1 Si; N to 1 Ni and 1 Si", 0.13], ["N to 1 Si; N to 1 Ni and 1 Si", 0.24]], "structure_Å": "C1 0.00 0.00 3.09; H2 0.41 -0.26 4.08; H3 -1.04 -0.34 3.05; H4 0.00 1.10 2.99; N5 0.75 -0.62 2.00; C6 2.06 -0.69 2.07; C7 2.86 -0.05 3.18; H8 3.92 -0.04 2.91; H9 2.75 -0.64 4.10; H10 2.52 0.97 3.39; N11 2.73 -1.37 1.09; Ni(s) -0.13 -1.06 0.31; Si(s) 3.86 -0.44 -0.01; Si(s) 1.73 -2.44 -0.02"}, "run_times": ["a search for a fragment's poses with the learned potential PET-MAD (91 atoms): 1,383 s on 16 vCPUs (Intel Xeon).", "relaxations with a learned potential, and not DFT (91 atoms): 30 s on one shared H100.", "rev-vdW-DF2 relaxation of a slab, 6 runs (80 to 91 atoms): 40 to 719 s each on 16 vCPUs (AMD EPYC, Intel Xeon).", "rev-vdW-DF2 single point on a slab, with a search for lower electronic states, 4 runs (80 to 91 atoms): 38 to 545 s each on 16 vCPUs (AMD EPYC, Intel Xeon).", "r²SCAN+rVV10 single point on a slab, with a search for lower electronic states, 2 runs (80 to 91 atoms): 136 to 477 s each on 16 vCPUs (AMD EPYC, Intel Xeon).", "optB88-vdW single point on a slab, with a search for lower electronic states, 2 runs (80 to 91 atoms): 35 to 61 s each on 16 vCPUs (AMD EPYC).", "RPBE single point on a slab, with a search for lower electronic states, 2 runs (80 to 91 atoms): 28 to 34 s each on 16 vCPUs (AMD EPYC).", "rev-vdW-DF2 force constants of an adsorbate by finite differences in the DFT code, 2 runs (91 atoms): 486 to 1,737 s each on 16 vCPUs (AMD EPYC, Intel Xeon)."]}